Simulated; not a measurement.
{"defect": "P in place of Si", "passivant": "H", "place": "3.4 Å into the Si from interface 1, Si(001) under SiO₂", "stack": "SiO₂ on Si(001) (model 3)", "series": ["H beside an impurity on one Si site of Si (at Si85) in a stack of SiO₂ on Si(001) (model 3), by the impurity", "H beside P on the Si site of Si in a stack of SiO₂ on Si(001) (model 3), by its depth at interface 1, Si(001) under SiO₂"], "model": "The clean cell has 208 atoms and is 10.9 × 10.9 Å in the plane. It repeats 18 Å of Si and 12 Å of amorphous SiO₂, with no vacuum. In the plane the Si has r²SCAN's lattice constant (a = 5.444 Å). The film is one small, fully bonded network of about 2.2 g/cm³, which stands in for the glass. The channel's atoms with one, two and three bonds to O number 2, 5 and 2 at interface 1, and 2, 5 and 0 at interface 2. The cell is one of 48 networks that were annealed by switching bonds under a model of springs, with six H atoms on chosen sorts of site. The learned potential PET-MAD relaxed the lowest, and r²SCAN chose among eight for a low energy, a clean gap, a small field in the channel and a usual density. The cell was aged until 47 anneals and pushes with PET-MAD proposed nothing that r²SCAN put 0.01 eV lower. r²SCAN then relaxed its atoms and its period. A real interface has many local structures, and this is only one. The disorder of so small a cell leaves a built-in field of about 0.5 V/nm in the film, in HSE06, which shifts its levels with depth.", "method": "Plane-wave PAW DFT in our DFT code, with waves that fade out about a cutoff of 510 eV and end at 561, the one k-point (¼, ¼, ¼) and 0.01 eV of Gaussian smearing. The meta-GGA r²SCAN and the screened hybrid HSE06 each relaxed all the atoms, at a fixed lattice. The learned potential PET-MAD, which knows no charge, relaxed 46 starts of the bare defect and 84 with the passivant, and proposed their forms. Rough neutral single points, and then the relaxed states' orbitals, suggested which charges could be stable with the Fermi level between about -0.2 and 1.4 eV on HSE06's scale below. No charge past ±4 was tried, nor past ±2 in a cell that differs from the clean one only by an O atom or an added H. r²SCAN relaxed the likeliest forms, and any that were built by rule, with the charge +1, 0 or −1 when bare and +3, +2, +1 or 0 with the passivant. In each charge that the bare defect or the passivated one held, it also relaxed any new form among the lowest two that another learned potential found from those forms and 32 or more distortions. For the bare and the passivated defect that search had two rounds, whose starts and forms are counted together, repeats included. The second had more and other distortions, and handed up to twice as many forms to r²SCAN. HSE06 relaxed the lowest of them, and further starts. Each charge's lowest state was then solved again with a free spin and a search for lower electronic states. A charge counts only if it stays at the defect, and its periodic images are removed by this study's own solution of Komsa and Pasquarello's model for layered dielectrics. The single points are only of the charges that HSE06 holds. So small a cell can't show a shallow level. A layer's band edges are calculated apart, in the same functional on a k-mesh, and lined up by the potential at its inner atoms. They are the bulk material's, and lack a thin layer's confinement, though a monolayer's are those of the lone sheet. A crystal's have r²SCAN's shift from spin–orbit coupling, which nothing else has, and a glass's lie in the tails of its bands. No energy has vibrations or temperature.", "known_errors": "Against 10 measured activation energies of H₂'s reaction with dangling bonds and of the H's loss, with zero-point terms, HSE06 was 0.35 eV off on average (16% of their size). That missed our marks, but beat predicting no change between like cases. The others' mean misses were: HISS 0.36 eV (17%), r²SCAN 0.39 eV (18%). At the Si and Ge of a channel, its barriers counted from H₂ in the gas were on average 0.33 eV too low (21%), and its energies to free an H atom 0.48 eV too high (18%). Some of the measured barriers count from H₂ dissolved in the oxide, which could move that first error by 0.1 eV (6%) either way. Those are all in Si, SiGe, SiC or SiO₂, and no other material's, passivant's or step's energy was checked. r²SCAN's anharmonic X–H stretches were on average 2.6% from 12 measured ones, some of them on free surfaces. That failed our check, as it did no better between like cases than predicting no change. Against 10 measured levels of dangling bonds at Si and SiC under SiO₂, HSE06 was 0.58 eV off on average (28% of the gap). That failed our check, as it did no better between like cases than predicting no change. On Si its +1/0 levels were on average 0.31 eV too low (28%), and its 0/−1 levels 0.13 eV too high (12%). On SiC those of a C adatom over a second-layer C, which may not be the measured centre, were 2.01 eV too high (62%). Against 46 measured levels of main-group defects in bulk crystals, placed in the middle of such stacks' channels, HSE06 gave a value for 43, and was 0.13 eV off on average (7% of the gap). That missed our marks, but beat predicting no change between like cases. Against 24 measured levels of transition metals placed likewise, HSE06 was 0.18 eV off on average (13% of the gap). That passed our check. Against 9 measured levels in insulators, which are less surely assigned, HSE06 gave a value for 7, and was 0.54 eV off on average (8% of the insulator's calculated gap), mostly too low. That missed our marks, but beat predicting no change between like cases. Against 36 measured valence offsets at insulators, HSE06 was 0.73 eV off on average (36% of their size), mostly too low. That missed our marks, but beat predicting no change between like cases. HSE06's isotropic hyperfine couplings were a median of 22% from 9 measured ones. That missed our marks, but beat predicting no change between like cases. This stack's HSE06 barrier for holes from Si into amorphous SiO₂, as a mean over its interfaces, is 0.69 eV (15%) under the median of 4 laboratories' measurements. This stack's HSE06 barrier for electrons from the valence edge of Si into amorphous SiO₂, as a mean over its interfaces, is 0.55 eV (13%) under the median of 2 laboratories' measurements. A 4×4 k-mesh moved r²SCAN's formation energies of seven defects by up to 0.03 eV (about 1%) in a stack on Si that is 12 Å wide, and a Si vacancy's by 0.18 eV (about 5%) in one of 11 Å. The search for forms had one round unless the method says two, and it can miss a lower one, above all in a glass. After one round, a harder search put some charge over 0.1 eV lower in r²SCAN in 18 of 70 random defects, by 0.55 eV on average (19% of those formation energies) and up to 1.3. After two, a third round did so in 8 of 50 others, by 0.47 eV on average (23% of those formation energies) and up to 1.0. A state with fewer than two unpaired electrons had our DFT code's light search for lower electronic states, and its standard one lowered none of 180 such states. In 139 defects, VASP's r²SCAN levels on the same structures differed by 0.02 eV on average (0.8% of the first layer's HSE06 gap). In 73 cases drawn at random, a wider search from another seed found a passivated form over 0.1 eV lower in r²SCAN for 21, by up to 3.44 eV (74% of its binding energy). In 69 cases, VASP's r²SCAN binding energy on the same structures differed by 0.03 eV on average (0.5%).", "notes": ["The lone interstitial: In HSE06's charge +1 it brings the new bonds Si55–H209 and Si64–H209. In HSE06's charge −1 it brings the new bond Si64–H209.", "Bare: In HSE06's charge 0 the unpaired carrier is diffuse, with 54% of its spin near the defect and at most 12% on any atom, and the level +1/0 lies near or past a band edge. So that may be a shallow state which this small cell confines, and whose depth it can't give.", "With the passivant: At a level outside the gap of Si, one of the two charges would in time give its carrier to those bands. It stays at the defect here, since this thin cell's gap is wider or its own atoms hold it."], "conventions": "Edges, levels and orbitals count from each functional's own valence edge of Si, where that layer comes nearest to the bare defect, though a lone interstitial inside that layer counts from the edge at its own place. A built-in field makes that edge vary with depth, which moves any energy that changes the charge. A binding energy is what it takes to remove the passivant, and a reaction energy is negative where passivation gives energy off. An energy at an edge or at mid-gap has the Fermi level there in Si, and each defect in its lowest held charge. Atoms keep their numbers in the clean stack, added ones follow those, and z runs across the layers. Each near atom is at its periodic image nearest the defect, so a bond may cross the cell's edge. An IAO charge is an atom's charge in our DFT code's intrinsic atomic orbitals.", "band_edges_eV": {"HSE06": {"Si": {"valence": 0.0, "conduction": 1.13}, "amorphous SiO₂": {"valence": -3.42, "conduction": 4.05}}, "HISS": {"Si": {"valence": 0.0, "conduction": 1.41}, "amorphous SiO₂": {"valence": -3.92, "conduction": 4.62}}, "TASK": {"Si": {"valence": 0.0, "conduction": 1.0}, "amorphous SiO₂": {"valence": -3.23, "conduction": 5.27}}, "r²SCAN": {"Si": {"valence": 0.0, "conduction": 0.76}, "amorphous SiO₂": {"valence": -2.84, "conduction": 3.52}}, "G₀W₀ from HSE06, in the bulk crystal, on HSE06's scale, with no like correction to the defect's levels": {"known_error": "G₀W₀'s edges aren't shown to be better than the hybrids'. It has no vertex terms or vibrations, its gap of Si is 1.41 eV, or 26% over the 1.12 measured at room temperature, and a start from r²SCAN made seven crystals' gaps 6 to 15% narrower.", "Si": {"valence": -0.55, "conduction": 0.86}}}, "binding_energy_eV": {"against a free H atom": {"with both in charge +1": {"HSE06": 1.1, "HISS": 1.07, "r²SCAN": 1.32}, "with both in charge 0": {"HSE06": 2.19, "HISS": 2.33}, "at the valence edge": {"HSE06": 1.64, "HISS": 1.85, "r²SCAN": 1.5}, "at mid-gap": {"HSE06": 1.68, "HISS": 1.66, "r²SCAN": 1.79}, "at the conduction edge": {"HSE06": 2.19, "HISS": 2.33, "r²SCAN": 2.17}}, "against interstitial H, as found at one place 8.3 Å into the Si": {"at the valence edge, where HSE06 gives that the charge +1": {"r²SCAN": 0.23}, "at mid-gap, where HSE06 gives that the charge +1": {"HSE06": 0.86, "r²SCAN": 0.91}, "at the conduction edge, where HSE06 gives that the charge −1": {"HSE06": 1.2, "r²SCAN": 1.23}}}, "reaction_energy_at_mid-gap_eV": {"exchanging atoms with H₂ molecules": {"HSE06": 0.59, "HISS": 0.6, "r²SCAN": 0.54}}, "effect on the gap of Si": {"bare, it has a level in the gap that may be shallow, as in HSE06 its carrier is diffuse; with the passivant, it has a deep level in the gap": ["HSE06", "HISS"], "bare, it has the charge +1 across the gap, as a fixed charge or an ionised donor; with the passivant, it is neutral across the gap": ["TASK"], "bare, it has the charge +1 across the gap, as a fixed charge or an ionised donor; with the passivant, it has a deep level in the gap": ["r²SCAN"]}, "lowest_held_charges_as_the_Fermi_level_rises_through_that_gap": {"bare": {"HSE06": ["+1", "0"], "HISS": ["+1", "0"], "TASK": ["+1"], "r²SCAN": ["+1"]}, "passivated": {"HSE06": ["+2", "0"], "HISS": ["+2", "0"], "TASK": ["0"], "r²SCAN": ["+2", "0"]}}, "charge_transition_levels_eV": {"bare": {"+1/0": {"HSE06": 1.08, "HISS": 1.38}}, "passivated": {"+2/+1, which are never the lowest together in HSE06": {"HSE06": 0.54, "HISS": 0.78, "TASK": 0.1, "r²SCAN": 0.18}, "+2/0": {"HISS": 0.45, "TASK": -0.04, "r²SCAN": 0.04}, "+1/0, which are never the lowest together in HSE06": {"HSE06": -0.01, "HISS": 0.12, "TASK": -0.18, "r²SCAN": -0.09}}}, "agreement_of_the_functionals": {"spread_of_the_binding_energy_at_mid-gap": "0.13 eV, or 8% of HSE06's binding energy", "all_give_the_reaction_with_the_elements_one_sign": true}, "bare_at_mid-gap_in_HSE06": [{"charge": "+1", "net_spin_moment_mu_B": 0, "atoms": [{"atom": "P209", "bonds_angstrom": {"Si80": 2.333, "Si94": 2.344, "Si95": 2.381, "Si77": 2.385}, "bond_angles_degrees": [104.6, 105.0, 107.6, 109.4, 113.4, 116.6], "iao_charge": -0.01}], "new_bonds_angstrom": {"Si77–P209": 2.39, "Si80–P209": 2.33, "Si94–P209": 2.34, "Si95–P209": 2.38}, "largest_move_of_a_host_atom_angstrom": {"within 5 Å": 0.06, "beyond": 0.06}, "included_correction_for_periodic_images_eV": 0.04}], "passivated_in_HSE06": [{"charge": "+2", "net_spin_moment_mu_B": 0, "atoms": [{"atom": "P209", "bonds_angstrom": {"Si94": 2.307, "Si80": 2.307, "Si95": 2.364, "Si77": 2.391}, "bond_angles_degrees": [103.4, 106.5, 107.1, 111.7, 113.0, 115.0], "iao_charge": -0.01}, {"atom": "H210", "bonds_angstrom": {"Si94": 1.486}, "iao_charge": -0.11}, {"atom": "Si94", "bonds_angstrom": {"H210": 1.486, "P209": 2.307, "Si102": 2.338, "Si86": 2.339}, "bond_angles_degrees": [98.5, 100.7, 109.9, 114.2, 114.3, 119.5], "iao_charge": 0.2, "iao_charge_in_the_clean_stack": -0.12}, {"atom": "Si101", "bonds_angstrom": {"O144": 1.613, "O171": 1.614, "O174": 1.822, "Si93": 2.388}, "bond_angles_degrees": [102.5, 102.8, 104.5, 110.5, 111.0, 123.0], "iao_charge": 1.4, "iao_charge_in_the_clean_stack": 1.08}], "new_bonds_angstrom": {"Si77–P209": 2.39, "Si80–P209": 2.31, "Si94–P209": 2.31, "Si94–H210": 1.49, "Si95–P209": 2.36, "Si101–O174": 1.82}, "broken_bonds_angstrom": {"Si94–Si101": 3.75}, "largest_move_of_a_host_atom_angstrom": {"within 5 Å": 1.28, "beyond": 0.25}, "included_correction_for_periodic_images_eV": 0.07}, {"charge": "+1", "net_spin_moment_mu_B": 1, "atoms": [{"atom": "P209", "bonds_angstrom": {"Si94": 2.261, "Si80": 2.289, "Si77": 2.296}, "bond_angles_degrees": [114.0, 114.3, 117.4], "iao_charge": 0.01}, {"atom": "H210", "bonds_angstrom": {"Si95": 1.567}, "iao_charge": -0.08}], "new_bonds_angstrom": {"Si77–P209": 2.3, "Si80–P209": 2.29, "Si94–P209": 2.26, "Si95–H210": 1.57}, "largest_move_of_a_host_atom_angstrom": {"within 5 Å": 0.47, "beyond": 0.2}, "hirshfeld_spins": {"P209": 0.36, "Si95": 0.15}, "hyperfine_couplings_MHz": [{"atom": "P209", "isotope": "P-31", "isotropic": 462.8, "principal_values": [294.0, 295.5, 798.9]}, {"atom": "Si95", "isotope": "Si-29", "isotropic": -90.2, "principal_values": [-145.4, -63.0, -62.1]}, {"atom": "H210", "isotope": "H-1", "isotropic": -1.6, "principal_values": [-19.8, -18.9, 34.0]}, {"atom": "Si86", "isotope": "Si-29", "isotropic": -18.4, "principal_values": [-28.7, -13.6, -12.9]}], "localised_orbitals": [{"eV": 0.21, "spin": "down", "filling": 0.0, "share_on_the_near_atoms": 0.75, "largest_shares": {"P209": 0.27, "H210": 0.11, "Si95": 0.1}}], "included_correction_for_periodic_images_eV": 0.03}, {"charge": "0", "net_spin_moment_mu_B": 0, "atoms": [{"atom": "P209", "bonds_angstrom": {"Si77": 2.243, "Si94": 2.26, "Si80": 2.295}, "bond_angles_degrees": [105.5, 111.5, 113.6], "iao_charge": -0.27}, {"atom": "H210", "bonds_angstrom": {"Si95": 1.471}, "iao_charge": -0.09}], "new_bonds_angstrom": {"Si77–P209": 2.24, "Si80–P209": 2.29, "Si94–P209": 2.26, "Si95–H210": 1.47}, "largest_move_of_a_host_atom_angstrom": {"within 5 Å": 0.55, "beyond": 0.35}, "included_correction_for_periodic_images_eV": 0.0, "near_atoms_angstrom": {"P209": [0.01, -0.9, -0.67], "H210": [-0.01, 0.9, 0.67], "Si95": [-1.27, 1.45, 1.2], "Si80": [1.33, 0.55, -1.86], "Si94": [1.45, -2.17, 0.53], "Si77": [-1.32, -2.16, -1.96], "Si88": [2.63, 1.98, -0.43], "Si98": [-2.72, -0.05, 2.13], "Si84": [-2.66, 2.21, -0.53], "Si96": [1.28, 3.47, 0.89], "Si103": [-0.05, 2.73, 2.72], "O203": [-1.97, -0.74, 3.39], "Si101": [0.33, -3.54, 2.07], "O152": [0.54, -0.14, 4.14], "Si66": [-2.65, -0.7, -3.25], "Si70": [2.75, -0.71, -3.25], "Si82": [-2.72, -3.33, -0.43], "Si86": [2.73, -3.53, -0.81], "Si69": [-0.02, -3.5, -3.36]}}], "hydrogen's_vibrations_in_r²SCAN": {"charge": "0", "stretches_with_only_that_bond's_atoms_moving_per_cm": [{"bond": "Si95–H210", "length_angstrom": 1.475, "with_H": {"harmonic": 2207, "anharmonic_fundamental": 2125}, "with_D": {"harmonic": 1588, "anharmonic_fundamental": 1545}}], "harmonic_modes_of_its_H_with_all_other_atoms_held_per_cm": [484, 616, 2174], "their_zero_point_energy_eV": {"H": 0.203, "D": 0.144}}, "higher_forms_with_the_passivant": {"charge +2": {"r²SCAN": [{"eV_higher": 0.34, "net_spin_moment_mu_B": 0, "new_bonds_angstrom": {"Si77–P209": 2.41, "Si80–P209": 2.33, "Si94–P209": 2.32, "Si94–H210": 1.56, "Si95–P209": 2.38, "Si101–H210": 1.71}, "broken_bonds_angstrom": {"Si94–Si101": 3.17}}, {"eV_higher": 0.64, "net_spin_moment_mu_B": 0, "new_bonds_angstrom": {"Si77–P209": 2.32, "Si80–P209": 2.26, "Si94–H210": 1.57, "Si95–P209": 2.28}}, {"eV_higher": 0.82, "net_spin_moment_mu_B": 0, "new_bonds_angstrom": {"Si80–P209": 2.31, "Si94–P209": 2.34, "Si95–P209": 2.34, "P209–H210": 1.52}}]}, "charge +1": {"HSE06": [{"eV_higher": 0.34, "net_spin_moment_mu_B": 1, "new_bonds_angstrom": {"Si77–P209": 2.36, "Si80–P209": 2.3, "Si94–P209": 2.28, "Si94–H210": 1.49, "Si95–P209": 2.46, "Si101–O174": 1.82}, "broken_bonds_angstrom": {"Si94–Si101": 3.73}}], "r²SCAN": [{"eV_higher": 0.32, "net_spin_moment_mu_B": 1, "new_bonds_angstrom": {"Si77–H210": 1.63, "Si80–P209": 2.29, "Si94–P209": 2.31, "Si95–P209": 2.3, "P209–H210": 1.71}}, {"eV_higher": 0.36, "net_spin_moment_mu_B": 1, "new_bonds_angstrom": {"Si77–P209": 2.34, "Si80–P209": 2.28, "Si94–H210": 1.6, "Si95–P209": 2.3, "P209–H210": 1.72}}, {"eV_higher": 0.42, "net_spin_moment_mu_B": 1, "new_bonds_angstrom": {"Si77–P209": 2.37, "Si80–P209": 2.3, "Si94–P209": 2.29, "Si94–H210": 1.49, "Si95–P209": 2.45, "Si101–O174": 1.82}, "broken_bonds_angstrom": {"Si94–Si101": 3.73}}, {"eV_higher": 0.45, "net_spin_moment_mu_B": 1, "new_bonds_angstrom": {"Si77–P209": 2.36, "Si80–P209": 2.3, "Si94–P209": 2.39, "Si94–H210": 1.54, "Si95–P209": 2.37}}, {"eV_higher": 0.5, "net_spin_moment_mu_B": 1, "new_bonds_angstrom": {"Si77–P209": 2.4, "Si80–P209": 2.32, "Si94–P209": 2.31, "Si94–H210": 1.61, "Si95–P209": 2.4, "Si101–H210": 1.62}, "broken_bonds_angstrom": {"Si94–Si101": 3.15}}, {"eV_higher": 0.57, "net_spin_moment_mu_B": 1, "new_bonds_angstrom": {"Si77–P209": 2.36, "Si80–P209": 2.31, "Si94–P209": 2.31, "Si95–P209": 2.47, "Si95–H210": 1.58, "Si98–H210": 1.54}, "broken_bonds_angstrom": {"Si95–Si98": 3.0}}]}, "charge 0": {"HSE06": [{"eV_higher": 0.05, "net_spin_moment_mu_B": 0, "new_bonds_angstrom": {"Si77–P209": 2.28, "Si80–P209": 2.28, "Si84–Si98": 2.36, "Si94–P209": 2.31, "Si95–O203": 1.65, "Si95–H210": 1.49}, "broken_bonds_angstrom": {"Si84–Si95": 3.93, "Si98–O203": 3.03}}], "r²SCAN": [{"eV_higher": 0.08, "net_spin_moment_mu_B": 0, "new_bonds_angstrom": {"Si77–P209": 2.29, "Si80–P209": 2.29, "Si84–Si98": 2.36, "Si94–P209": 2.32, "Si95–O203": 1.66, "Si95–H210": 1.49}, "broken_bonds_angstrom": {"Si84–Si95": 3.93, "Si98–O203": 3.04}}, {"eV_higher": 0.29, "net_spin_moment_mu_B": 0, "new_bonds_angstrom": {"Si77–H210": 1.49, "Si80–P209": 2.29, "Si94–P209": 2.28, "Si95–P209": 2.26}}, {"eV_higher": 0.46, "net_spin_moment_mu_B": 0, "new_bonds_angstrom": {"Si77–P209": 2.28, "Si80–P209": 2.23, "Si94–H210": 1.49, "Si95–P209": 2.25}}, {"eV_higher": 0.49, "net_spin_moment_mu_B": 0, "new_bonds_angstrom": {"Si77–P209": 2.38, "Si77–H210": 1.63, "Si80–P209": 2.32, "Si94–P209": 2.32, "Si95–P209": 2.37}}, {"eV_higher": 0.6, "net_spin_moment_mu_B": 0, "new_bonds_angstrom": {"Si77–P209": 2.38, "Si94–P209": 2.32, "Si95–P209": 2.38, "P209–H210": 1.51}}]}}, "charges_tried_and_not_held_with_the_passivant": {"r²SCAN": {"+3": "a hole lay in the stack's own filled states, wholly or in part"}}, "run_times": ["r²SCAN relaxation in our DFT code, 79 runs (208 to 209 atoms): 37 to 818 s each on 16 vCPUs (AMD EPYC, AMD EPYC 9755, Intel Xeon, Intel Xeon 6975P-C, Intel Xeon Platinum 8259CL, Intel Xeon Platinum 8488C).", "search of the defect's forms with the learned potential PET-MAD, 6 runs (208 to 209 atoms): 164 to 373 s each on 16 vCPUs (Intel Xeon).", "r²SCAN single point with a search for lower states in our DFT code, 9 runs (208 to 209 atoms): 67 to 288 s each on 16 vCPUs (AMD EPYC, Intel Xeon, Intel Xeon 6975P-C).", "r²SCAN rough single points on the proposed forms in our DFT code, 13 runs (208 to 209 atoms): 22 to 121 s each on 16 vCPUs (AMD EPYC, Intel Xeon).", "relaxations with a learned potential, and not DFT, 14 runs (208 to 209 atoms): 4 to 14 s each on one shared H100.", "HSE06 relaxation in our DFT code (208 atoms): 17 s on one H200.", "HSE06 single point with a search for lower states in our DFT code (208 atoms): 27 s on one H200.", "HSE06 relaxation in our DFT code, 9 runs (208 to 209 atoms): 317 to 1,640 s each on 16 vCPUs (AMD EPYC, Intel Xeon, Intel Xeon 6975P-C, Intel Xeon Platinum 8488C).", "HSE06 single point with a search for lower states in our DFT code, 8 runs (208 to 209 atoms): 700 to 2,627 s each on 16 vCPUs (AMD EPYC, Intel Xeon).", "HISS single point with a search for lower states in our DFT code, 5 runs (208 to 209 atoms): 846 to 1,214 s each on 16 vCPUs (AMD EPYC, Intel Xeon).", "HISS single point with a search for lower states in our DFT code (208 atoms): 50 s on one H200.", "TASK single point with a search for lower states in our DFT code, 6 runs (208 to 209 atoms): 72 to 439 s each on 16 vCPUs (AMD EPYC, Intel Xeon).", "HSE06 relaxation in our DFT code, 4 runs (209 atoms): 14 to 24 s each on one H100.", "r²SCAN displacements of hydrogen in our DFT code (209 atoms): 225 s on 16 vCPUs (AMD EPYC)."]}